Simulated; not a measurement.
{"formula": "TiPdAu4", "space_group": "C2/m", "property": "Mössbauer parameters", "of": {"nucleus": "197Au"}, "method": {"name": "r²SCAN", "program": "dft", "known_error": "Those of linear gold(I) were 11 to 38% too small, and those of square-planar gold(III) up to 1.9 mm/s off, most of all where the measured one is near zero."}, "notes": ["Spin–orbit coupling is left out, which can move the gradients at and beside Au. In our tests it moved some heavy elements' by next to nothing, and Bi's in Bi₂Se₃ by over half.", "Where the asymmetry is near 1, the signs and Vzz's axis say little."], "values": {"sites": {"Au1": {"isomer_shift_mm_per_s": null, "quadrupole_splitting_mm_per_s": 0.59, "Vzz_1e21_V_per_m2": 4.86, "asymmetry": 1.0}, "Au2": {"isomer_shift_mm_per_s": null, "quadrupole_splitting_mm_per_s": 0.8, "Vzz_1e21_V_per_m2": 7.51, "asymmetry": 0.2, "Vzz_axis": "at 90° to its shortest bond (to Au)"}}}, "structure": {"cell": {"a": 4.977, "b": 8.609, "c": 4.977, "beta": 111.18}, "sites": [["Ti", "2a", 0, 0, 0], ["Pd", "2d", 0, 0.5, 0.5], ["Au", "4g", 0, 0.3345, 0], ["Au", "4h", 0, 0.1614, 0.5]], "relaxed_in": "r²SCAN", "starting_structure": "a calculated one from the Alexandria database"}, "ground_state": {"method": "r²SCAN", "program": "dft", "energy_above_hull_meV_per_atom": 44, "magnetic_order": "none"}, "notes_on_the_results": {"notes": ["The parameters are for atoms at rest. Velocities are for the γ ray of 77.3 keV. The splitting has the sign of eQVzz, for the ground level's tabulated quadrupole moment Q of +547 mb (Stone, IAEA, INDC(NDS)-0833, 2021). A site's number counts its element's sites in the structure's order.", "At Au1 the isomer shift comes out as +2.03 mm/s.", "At Au1 the asymmetry is so near 1 that the quadrupole splitting and Vzz have no sign.", "At Au2 the isomer shift comes out as +0.76 mm/s.", "By Löwdin's projections in the DFT code, Au1's d orbitals hold 9.66 electrons, and dxy + dx²−y² − (dxz + dyz)/2 − dz² is −0.05, with z along the axis of Vzz; Au2's d orbitals hold 9.69 electrons, and dxy + dx²−y² − (dxz + dyz)/2 − dz² is +0.05, with z along the axis of Vzz. These counts move charge from anions to cations, so they compare only between sites with like neighbours, and to about 0.03 electron. A positive imbalance makes Vzz more positive, but uneven p orbitals, which aren't counted, often outweigh it.", "The isomer shift is against a source in Pt, from the density at the nucleus by a straight line that is fitted to the measured shifts of 12 sites. It misses those by nearly a fifth of their range, so the shift isn't given as a value."]}, "run_times": {"this_property": ["r²SCAN single point with electric field gradients (6 atoms, 4,000 k-points): 55 s on 16 vCPUs (Intel Xeon).", "r²SCAN single point with electric field gradients on a coarser k-mesh as a check (6 atoms, 13×13×13 k-mesh): 63 s on 4 vCPUs (Intel Xeon).", "r²SCAN single point (6 atoms, 864 k-points): 47 s on 4 vCPUs (AMD EPYC).", "Together these used 22 vCPU-minutes."]}}